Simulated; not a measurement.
{"material": "amorphous Zr₀.₉Ba₀.₁O₁.₃₈N₀.₃₅ on GaN", "family": "amorphous insulators on GaN and silicon carbide", "design": {"channel": "GaN", "host": "Zr", "guest": "Ba", "share": 0.1, "nitrogen": 0.2}, "what": "one periodic stack of amorphous Zr₀.₉Ba₀.₁O₁.₃₈N₀.₃₅ and GaN(0001), with two interfaces", "formula": "Ba4Ga120Zr36H18N136O61", "method": "Quenched from the melt with the learned potential PET-MAD, and partly relaxed in r²SCAN with the channel's inner planes held. The barriers use this stack's line-up, HSE06 edges for the channel, and dielectric-dependent PBE0 edges for the vibrating glass. The channel is two mirrored halves, whose backs are capped with hydrogen and face each other across a gap.", "check_against_measurements": {"summary": "Barriers for holes were compared with 18 photoemission values from three groups, mostly of simple oxides on GaN. A change of insulator within one group's values was 0.63 eV off, against 1.03 eV for predicting no change, but among the metal oxides alone it was hardly better than predicting no change. Barriers for electrons failed the same check (1.6 eV off, no better than no change), and oxynitrides, the interface's own dipole and the other properties are unchecked.", "properties": {"barrier for holes": {"bar": "missed, with an error in a change of 0.63 eV, where 0.5 was allowed and predicting no change gives 1.03", "least_change_taken_as_resolved": "0.65 eV"}}, "failed": {"barrier for electrons": "an error in a change of 1.63 eV, against a bar of 0.50 and 1.60 for predicting no change"}}, "known_limit": "Against 12 measured cases on GaN and SiC, ten of this method's conduction edges were within about 0.8 eV, as often high as low. MgO's was about 3 eV too low, and that of an oxide of Al and Ti 1.5 eV too high. So a change in the barrier for electrons between insulators was no better than predicting none.", "caveats": ["By our own rule, a cell is partly crystallised if its cations' strongest Bragg peak is over half a perfect crystal's. Glassy ones have 0.15 to 0.4 of it, and some lie between.", "The hybrid's gaps of these glasses can miss those of real films by about 2 eV either way. Silica's is 9.9 eV against a measured 8.9 (Afanas'ev and Stesmans, 2000), and MgO's barriers on GaN are 2.3 eV for holes and 0.1 for electrons, against a measured 1.2 and 2.8 (Supardan and colleagues, 2019)."], "against_photoemission": "This very pair wasn't compared. In the check's ZrO₂ on GaN, the insulator's conduction edge over the channel's valence edge is 0.32 eV below one group's measured value, and the barrier for holes is 0.75 eV above one group's measured value. Nitrogen moves the valence edge, and this design may miss by another amount.", "quench_ps": 13.8, "partly_crystallised": false, "strongest_bragg_peak_of_the_cations": 0.251, "barriers_ev": {"electrons": 1.35, "holes": 0.022}, "r2scan_gap_at_one_k_point_ev": 1.771, "largest_force_left_ev_angstrom": 0.092, "structure_from_learned_potential": {"lattice_angstrom": [[9.567, 5.524, 0.0], [-9.567, 5.524, 0.0], [0.0, 0.0, 46.831]], "sites_fractional": [["Ga", 0.9998, 0.4984, 0.5987], ["Ga", 0.1748, 0.8348, 0.6019], ["Ga", 0.0038, 0.9994, 0.5965], ["Ga", 0.1658, 0.3311, 0.5996], ["Ga", 0.3355, 0.6663, 0.5963], ["Ga", 0.338, 0.1702, 0.5997], ["Ga", 0.5025, 0.5036, 0.5979], ["Ga", 0.6698, 0.8384, 0.6], ["Ga", 0.5039, 0.0051, 0.5979], ["Ga", 0.668, 0.3386, 0.6005], ["Ga", 0.8362, 0.6745, 0.6009], ["Ga", 0.8322, 0.1652, 0.5972], ["N", 0.1659, 0.6649, 0.5857], ["N", 0.3354, 0.0023, 0.5856], ["N", 0.1707, 0.1687, 0.5852], ["N", 0.332, 0.496, 0.5849], ["N", 0.5026, 0.8366, 0.5853], ["N", 0.5027, 0.3365, 0.5855], ["N", 0.6696, 0.6715, 0.5856], ["N", 0.8358, 0.0004, 0.5847], ["N", 0.6693, 0.1737, 0.5851], ["N", 0.836, 0.5049, 0.5868], ["N", 0.0073, 0.8323, 0.5859], ["N", 0.0008, 0.3338, 0.5856], ["Ga", 0.1659, 0.6669, 0.5437], ["Ga", 0.3328, 0.9999, 0.544], ["Ga", 0.1679, 0.1673, 0.5436], ["Ga", 0.3329, 0.4986, 0.5433], ["Ga", 0.501, 0.8342, 0.5435], ["Ga", 0.5004, 0.3333, 0.5438], ["Ga", 0.6676, 0.6676, 0.5439], ["Ga", 0.8331, 0.9994, 0.5432], ["Ga", 0.6668, 0.1682, 0.5435], ["Ga", 0.8334, 0.5007, 0.5443], ["Ga", 0.0012, 0.8322, 0.5441], ["Ga", 0.0006, 0.3336, 0.5436], ["N", 0.0, 0.5, 0.53], ["N", 0.1667, 0.8333, 0.53], ["N", 0.0, 0.0, 0.53], ["N", 0.1667, 0.3333, 0.53], ["N", 0.3333, 0.6667, 0.53], ["N", 0.3333, 0.1667, 0.53], ["N", 0.5, 0.5, 0.53], ["N", 0.6667, 0.8333, 0.53], ["N", 0.5, 0.0, 0.53], ["N", 0.6667, 0.3333, 0.53], ["N", 0.8333, 0.6667, 0.53], ["N", 0.8333, 0.1667, 0.53], ["Ga", 0.0, 0.5, 0.4882], ["Ga", 0.1667, 0.8333, 0.4882], ["Ga", 0.0, 0.0, 0.4882], ["Ga", 0.1667, 0.3333, 0.4882], ["Ga", 0.3333, 0.6667, 0.4882], ["Ga", 0.3333, 0.1667, 0.4882], ["Ga", 0.5, 0.5, 0.4882], ["Ga", 0.6667, 0.8333, 0.4882], ["Ga", 0.5, 0.0, 0.4882], ["Ga", 0.6667, 0.3333, 0.4882], ["Ga", 0.8333, 0.6667, 0.4882], ["Ga", 0.8333, 0.1667, 0.4882], ["N", 0.1667, 0.6667, 0.4745], ["N", 0.3333, 1.0, 0.4745], ["N", 0.1667, 0.1667, 0.4745], ["N", 0.3333, 0.5, 0.4745], ["N", 0.5, 0.8333, 0.4745], ["N", 0.5, 0.3333, 0.4745], ["N", 0.6667, 0.6667, 0.4745], ["N", 0.8333, 1.0, 0.4745], ["N", 0.6667, 0.1667, 0.4745], ["N", 0.8333, 0.5, 0.4745], ["N", 0.0, 0.8333, 0.4745], ["N", 1.0, 0.3333, 0.4745], ["Ga", 0.1667, 0.6667, 0.4328], ["Ga", 0.3333, 1.0, 0.4328], ["Ga", 0.1667, 0.1667, 0.4328], ["Ga", 0.3333, 0.5, 0.4328], ["Ga", 0.5, 0.8333, 0.4328], ["Ga", 0.5, 0.3333, 0.4328], ["Ga", 0.6667, 0.6667, 0.4328], ["Ga", 0.8333, 1.0, 0.4328], ["Ga", 0.6667, 0.1667, 0.4328], ["Ga", 0.8333, 0.5, 0.4328], ["Ga", 0.0, 0.8333, 0.4328], ["Ga", 1.0, 0.3333, 0.4328], ["N", 0.0, 0.5, 0.4191], ["N", 0.1667, 0.8333, 0.4191], ["N", 0.0, 0.0, 0.4191], ["N", 0.1667, 0.3333, 0.4191], ["N", 0.3333, 0.6667, 0.4191], ["N", 0.3333, 0.1667, 0.4191], ["N", 0.5, 0.5, 0.4191], ["N", 0.6667, 0.8333, 0.4191], ["N", 0.5, 0.0, 0.4191], ["N", 0.6667, 0.3333, 0.4191], ["N", 0.8333, 0.6667, 0.4191], ["N", 0.8333, 0.1667, 0.4191], ["Ga", 0.0, 0.5, 0.3773], ["Ga", 0.1667, 0.8333, 0.3773], ["Ga", 0.0, 0.0, 0.3773], ["Ga", 0.1667, 0.3333, 0.3773], ["Ga", 0.3333, 0.6667, 0.3773], ["Ga", 0.3333, 0.1667, 0.3773], ["Ga", 0.5, 0.5, 0.3773], ["Ga", 0.6667, 0.8333, 0.3773], ["Ga", 0.5, 0.0, 0.3773], ["Ga", 0.6667, 0.3333, 0.3773], ["Ga", 0.8333, 0.6667, 0.3773], ["Ga", 0.8333, 0.1667, 0.3773], ["N", 0.1667, 0.6667, 0.3636], ["N", 0.3333, 1.0, 0.3636], ["N", 0.1667, 0.1667, 0.3636], ["N", 0.3333, 0.5, 0.3636], ["N", 0.5, 0.8333, 0.3636], ["N", 0.5, 0.3333, 0.3636], ["N", 0.6667, 0.6667, 0.3636], ["N", 0.8333, 1.0, 0.3636], ["N", 0.6667, 0.1667, 0.3636], ["N", 0.8333, 0.5, 0.3636], ["N", 0.0, 0.8333, 0.3636], ["N", 1.0, 0.3333, 0.3636], ["H", 0.3333, 1.0, 0.3418], ["H", 0.1667, 0.1667, 0.3418], ["H", 0.3333, 0.5, 0.3418], ["H", 0.5, 0.8333, 0.3418], ["H", 0.6667, 0.6667, 0.3418], ["H", 0.6667, 0.1667, 0.3418], ["H", 0.8333, 0.5, 0.3418], ["H", 0.0, 0.8333, 0.3418], ["H", 1.0, 0.3333, 0.3418], ["Ga", 0.0026, 0.4937, 0.0002], ["Ga", 0.1671, 0.8319, 0.0004], ["Ga", 0.9964, 0.9963, 0.0016], ["Ga", 0.1671, 0.3309, 0.9989], ["Ga", 0.3349, 0.6629, 0.0071], ["Ga", 0.3375, 0.1674, 0.0021], ["Ga", 0.502, 0.4959, 0.9976], ["Ga", 0.6684, 0.8293, 0.9989], ["Ga", 0.5019, 0.9996, 0.001], ["Ga", 0.6687, 0.331, 0.0006], ["Ga", 0.8327, 0.6646, 0.0004], ["Ga", 0.8353, 0.1648, 0.9989], ["N", 0.1673, 0.6643, 0.0132], ["N", 0.3341, 0.9977, 0.0143], ["N", 0.1669, 0.165, 0.0135], ["N", 0.3352, 0.4959, 0.0134], ["N", 0.5024, 0.8304, 0.0135], ["N", 0.5034, 0.3331, 0.0141], ["N", 0.6656, 0.6634, 0.0136], ["N", 0.8303, 0.9972, 0.0135], ["N", 0.6708, 0.1662, 0.0142], ["N", 0.8374, 0.4992, 0.0133], ["N", 0.9993, 0.83, 0.0141], ["N", 0.0009, 0.329, 0.0139], ["Ga", 0.1651, 0.6664, 0.0562], ["Ga", 0.3336, 1.0, 0.0558], ["Ga", 0.1666, 0.1667, 0.0555], ["Ga", 0.3338, 0.4973, 0.0558], ["Ga", 0.5024, 0.8347, 0.0561], ["Ga", 0.5011, 0.334, 0.0556], ["Ga", 0.6663, 0.6661, 0.0551], ["Ga", 0.8327, 1.0, 0.0554], ["Ga", 0.6682, 0.1675, 0.0555], ["Ga", 0.8337, 0.5, 0.0553], ["Ga", 0.9995, 0.8327, 0.0557], ["Ga", 0.9997, 0.3321, 0.0554], ["N", 0.0, 0.5, 0.0691], ["N", 0.1667, 0.8333, 0.0691], ["N", 0.0, 0.0, 0.0691], ["N", 0.1667, 0.3333, 0.0691], ["N", 0.3333, 0.6667, 0.0691], ["N", 0.3333, 0.1667, 0.0691], ["N", 0.5, 0.5, 0.0691], ["N", 0.6667, 0.8333, 0.0691], ["N", 0.5, 0.0, 0.0691], ["N", 0.6667, 0.3333, 0.0691], ["N", 0.8333, 0.6667, 0.0691], ["N", 0.8333, 0.1667, 0.0691], ["Ga", 0.0, 0.5, 0.1109], ["Ga", 0.1667, 0.8333, 0.1109], ["Ga", 0.0, 0.0, 0.1109], ["Ga", 0.1667, 0.3333, 0.1109], ["Ga", 0.3333, 0.6667, 0.1109], ["Ga", 0.3333, 0.1667, 0.1109], ["Ga", 0.5, 0.5, 0.1109], ["Ga", 0.6667, 0.8333, 0.1109], ["Ga", 0.5, 0.0, 0.1109], ["Ga", 0.6667, 0.3333, 0.1109], ["Ga", 0.8333, 0.6667, 0.1109], ["Ga", 0.8333, 0.1667, 0.1109], ["N", 0.1667, 0.6667, 0.1246], ["N", 0.3333, 1.0, 0.1246], ["N", 0.1667, 0.1667, 0.1246], ["N", 0.3333, 0.5, 0.1246], ["N", 0.5, 0.8333, 0.1246], ["N", 0.5, 0.3333, 0.1246], ["N", 0.6667, 0.6667, 0.1246], ["N", 0.8333, 1.0, 0.1246], ["N", 0.6667, 0.1667, 0.1246], ["N", 0.8333, 0.5, 0.1246], ["N", 0.0, 0.8333, 0.1246], ["N", 1.0, 0.3333, 0.1246], ["Ga", 0.1667, 0.6667, 0.1664], ["Ga", 0.3333, 1.0, 0.1664], ["Ga", 0.1667, 0.1667, 0.1664], ["Ga", 0.3333, 0.5, 0.1664], ["Ga", 0.5, 0.8333, 0.1664], ["Ga", 0.5, 0.3333, 0.1664], ["Ga", 0.6667, 0.6667, 0.1664], ["Ga", 0.8333, 1.0, 0.1664], ["Ga", 0.6667, 0.1667, 0.1664], ["Ga", 0.8333, 0.5, 0.1664], ["Ga", 0.0, 0.8333, 0.1664], ["Ga", 1.0, 0.3333, 0.1664], ["N", 0.0, 0.5, 0.18], ["N", 0.1667, 0.8333, 0.18], ["N", 0.0, 0.0, 0.18], ["N", 0.1667, 0.3333, 0.18], ["N", 0.3333, 0.6667, 0.18], ["N", 0.3333, 0.1667, 0.18], ["N", 0.5, 0.5, 0.18], ["N", 0.6667, 0.8333, 0.18], ["N", 0.5, 0.0, 0.18], ["N", 0.6667, 0.3333, 0.18], ["N", 0.8333, 0.6667, 0.18], ["N", 0.8333, 0.1667, 0.18], ["Ga", 0.0, 0.5, 0.2218], ["Ga", 0.1667, 0.8333, 0.2218], ["Ga", 0.0, 0.0, 0.2218], ["Ga", 0.1667, 0.3333, 0.2218], ["Ga", 0.3333, 0.6667, 0.2218], ["Ga", 0.3333, 0.1667, 0.2218], ["Ga", 0.5, 0.5, 0.2218], ["Ga", 0.6667, 0.8333, 0.2218], ["Ga", 0.5, 0.0, 0.2218], ["Ga", 0.6667, 0.3333, 0.2218], ["Ga", 0.8333, 0.6667, 0.2218], ["Ga", 0.8333, 0.1667, 0.2218], ["N", 0.1667, 0.6667, 0.2355], ["N", 0.3333, 1.0, 0.2355], ["N", 0.1667, 0.1667, 0.2355], ["N", 0.3333, 0.5, 0.2355], ["N", 0.5, 0.8333, 0.2355], ["N", 0.5, 0.3333, 0.2355], ["N", 0.6667, 0.6667, 0.2355], ["N", 0.8333, 1.0, 0.2355], ["N", 0.6667, 0.1667, 0.2355], ["N", 0.8333, 0.5, 0.2355], ["N", 0.0, 0.8333, 0.2355], ["N", 1.0, 0.3333, 0.2355], ["H", 0.3333, 1.0, 0.2573], ["H", 0.1667, 0.1667, 0.2573], ["H", 0.3333, 0.5, 0.2573], ["H", 0.5, 0.8333, 0.2573], ["H", 0.6667, 0.6667, 0.2573], ["H", 0.6667, 0.1667, 0.2573], ["H", 0.8333, 0.5, 0.2573], ["H", 0.0, 0.8333, 0.2573], ["H", 1.0, 0.3333, 0.2573], ["O", 0.9656, 0.0992, 0.6815], ["O", 0.6963, 0.4771, 0.6931], ["N", 0.5162, 0.534, 0.8427], ["Zr", 0.6006, 0.3096, 0.7273], ["N", 0.9657, 0.1782, 0.8519], ["Zr", 0.343, 0.4959, 0.8133], ["O", 0.3363, 0.1699, 0.9619], ["N", 0.0393, 0.9691, 0.8524], ["Zr", 0.6533, 0.1449, 0.9362], ["O", 0.9386, 0.7991, 0.8028], ["O", 0.1649, 0.8453, 0.9615], ["O", 0.8945, 0.41, 0.8507], ["Zr", 0.6559, 0.6475, 0.9348], ["O", 0.838, 0.3362, 0.9142], ["Zr", 0.8473, 0.8681, 0.6631], ["O", 0.8175, 0.1565, 0.6366], ["Zr", 0.1206, 0.1542, 0.878], ["O", 0.5919, 0.3187, 0.862], ["Zr", 0.3578, 0.4789, 0.8786], ["O", 0.4992, 0.5393, 0.6935], ["Zr", 0.4989, 0.3638, 0.6658], ["N", 0.8203, 0.6512, 0.8566], ["O", 0.4304, 0.1708, 0.7523], ["O", 0.3317, 0.6559, 0.688], ["O", 0.0063, 0.1451, 0.9149], ["N", 0.5085, 0.4897, 0.9579], ["O", 0.3843, 0.6223, 0.7389], ["Zr", 0.843, 0.5439, 0.6624], ["O", 0.2081, 0.3141, 0.7462], ["O", 0.5275, 0.007, 0.9633], ["O", 0.1443, 0.9923, 0.9035], ["O", 0.4915, 0.2077, 0.6906], ["O", 0.3331, 0.6428, 0.6354], ["Zr", 0.6743, 0.7099, 0.8622], ["Zr", 0.326, 0.7722, 0.8299], ["Zr", 0.4409, 0.2863, 0.8327], ["O", 0.0041, 0.4825, 0.9603], ["O", 0.8639, 0.7841, 0.7014], ["O", 0.2519, 0.8044, 0.7269], ["Zr", 0.9881, 0.8059, 0.8833], ["O", 0.1289, 0.2968, 0.6394], ["Zr", 0.497, 0.6735, 0.6616], ["O", 0.5367, 0.6359, 0.8982], ["O", 0.9535, 0.6204, 0.9033], ["O", 0.7838, 0.1936, 0.6895], ["Zr", 0.6717, 0.6624, 0.7204], ["Zr", 0.284, 0.4486, 0.7132], ["N", 0.2237, 0.83, 0.6415], ["Zr", 0.9289, 0.0246, 0.8239], ["Zr", 0.4515, 0.8161, 0.7217], ["Zr", 0.6566, 0.0177, 0.6665], ["O", 0.1391, 0.3991, 0.8932], ["N", 0.0899, 0.0644, 0.7943], ["Zr", 0.3613, 0.0177, 0.6635], ["Ba", 0.7288, 0.5435, 0.794], ["N", 0.8251, 0.8208, 0.9039], ["N", 0.6279, 0.8251, 0.6973], ["Zr", 0.0271, 0.3283, 0.9314], ["Zr", 0.8582, 0.5061, 0.9392], ["O", 0.1984, 0.7736, 0.8005], ["Zr", 0.088, 0.8266, 0.7161], ["Zr", 0.9391, 0.8903, 0.7668], ["O", 0.6974, 0.0224, 0.9098], ["Zr", 0.1455, 0.9178, 0.8199], ["Zr", 0.1818, 0.6545, 0.6613], ["Zr", 0.5099, 0.1071, 0.7863], ["N", 0.2824, 0.5839, 0.8512], ["O", 0.1117, 0.9998, 0.7408], ["O", 0.5523, 0.9451, 0.7579], ["O", 0.4747, 0.9572, 0.6897], ["O", 0.8294, 0.0033, 0.7829], ["O", 0.6155, 0.2777, 0.8071], ["N", 0.6689, 0.8512, 0.6413], ["O", 0.5008, 0.5148, 0.6379], ["O", 0.0084, 0.9904, 0.636], ["Ba", 0.8851, 0.175, 0.7382], ["O", 0.6796, 0.3299, 0.9607], ["O", 0.7137, 0.8657, 0.8326], ["O", 0.7083, 0.759, 0.7598], ["O", 0.9937, 0.991, 0.9617], ["O", 0.1591, 0.3467, 0.9604], ["O", 0.5162, 0.1716, 0.9145], ["O", 0.1773, 0.9876, 0.6841], ["O", 0.6093, 0.4812, 0.7439], ["O", 0.6751, 0.4817, 0.9141], ["O", 0.3972, 0.3587, 0.7941], ["O", 0.5239, 0.9599, 0.8166], ["Zr", 0.2544, 0.1809, 0.7685], ["O", 0.0911, 0.4041, 0.6991], ["Zr", 0.0659, 0.3947, 0.8485], ["Zr", 0.782, 0.4706, 0.8748], ["N", 0.3473, 0.1808, 0.6408], ["O", 0.6724, 0.378, 0.64], ["O", 0.1283, 0.416, 0.8069], ["O", 0.3292, 0.3083, 0.9059], ["N", 0.4165, 0.6909, 0.7982], ["Zr", 0.1661, 0.0048, 0.9447], ["Ba", 0.138, 0.592, 0.7641], ["Ba", 0.6851, 0.1269, 0.8598], ["O", 0.9597, 0.7229, 0.749], ["O", 0.2984, 0.3047, 0.6874], ["O", 0.7221, 0.2723, 0.7505], ["O", 0.8228, 0.6479, 0.9605], ["N", 0.8366, 0.6959, 0.6419], ["N", 0.2695, 0.3006, 0.8504], ["Zr", 0.4772, 0.3178, 0.9312], ["O", 0.5254, 0.0327, 0.6374], ["N", 0.3428, 0.0892, 0.8094], ["Zr", 0.9661, 0.2791, 0.6656], ["O", 0.9944, 0.485, 0.6421], ["Zr", 0.6079, 0.8543, 0.79], ["Zr", 0.1605, 0.1441, 0.6628], ["Zr", 0.8299, 0.9762, 0.9298], ["O", 0.6886, 0.8229, 0.9591], ["O", 0.0255, 0.6525, 0.6874], ["O", 0.8462, 0.1636, 0.9585], ["O", 0.2062, 0.8368, 0.8539]]}, "structure_after_r2scan": {"lattice_angstrom": [[9.567, 5.524, 0.0], [-9.567, 5.524, 0.0], [0.0, 0.0, 46.831]], "sites_fractional": [["Ga", 0.9965, 0.4973, 0.5989], ["Ga", 0.1712, 0.8331, 0.6026], ["Ga", 0.9996, 0.9976, 0.5974], ["Ga", 0.1615, 0.3291, 0.5997], ["Ga", 0.3306, 0.664, 0.5968], ["Ga", 0.3333, 0.1681, 0.6], ["Ga", 0.4983, 0.5017, 0.5973], ["Ga", 0.6664, 0.8366, 0.6001], ["Ga", 0.5001, 0.0029, 0.5984], ["Ga", 0.6637, 0.3367, 0.5999], ["Ga", 0.8319, 0.6734, 0.6016], ["Ga", 0.8286, 0.1638, 0.5976], ["N", 0.1625, 0.6639, 0.5858], ["N", 0.332, 0.0005, 0.5858], ["N", 0.1661, 0.1664, 0.5854], ["N", 0.3275, 0.4946, 0.5848], ["N", 0.4985, 0.8344, 0.5854], ["N", 0.4984, 0.3345, 0.5851], ["N", 0.6662, 0.6699, 0.5854], ["N", 0.8327, 0.9995, 0.5848], ["N", 0.6653, 0.1714, 0.5851], ["N", 0.833, 0.5041, 0.5868], ["N", 0.0036, 0.8314, 0.5862], ["N", 0.997, 0.3326, 0.5856], ["Ga", 0.1655, 0.6669, 0.5439], ["Ga", 0.3324, 0.9997, 0.5443], ["Ga", 0.1672, 0.167, 0.5438], ["Ga", 0.3322, 0.4985, 0.5434], ["Ga", 0.5005, 0.834, 0.5437], ["Ga", 0.4996, 0.3329, 0.5437], ["Ga", 0.6675, 0.6677, 0.544], ["Ga", 0.833, 0.9994, 0.5434], ["Ga", 0.6662, 0.1677, 0.5436], ["Ga", 0.8331, 0.5011, 0.5445], ["Ga", 0.0009, 0.8322, 0.5445], ["Ga", 0.0001, 0.3336, 0.5437], ["N", 0.0, 0.5, 0.53], ["N", 0.1667, 0.8333, 0.53], ["N", 0.0, 0.0, 0.53], ["N", 0.1667, 0.3333, 0.53], ["N", 0.3333, 0.6667, 0.53], ["N", 0.3333, 0.1667, 0.53], ["N", 0.5, 0.5, 0.53], ["N", 0.6667, 0.8333, 0.53], ["N", 0.5, 0.0, 0.53], ["N", 0.6667, 0.3333, 0.53], ["N", 0.8333, 0.6667, 0.53], ["N", 0.8333, 0.1667, 0.53], ["Ga", 0.0, 0.5, 0.4882], ["Ga", 0.1667, 0.8333, 0.4882], ["Ga", 0.0, 0.0, 0.4882], ["Ga", 0.1667, 0.3333, 0.4882], ["Ga", 0.3333, 0.6667, 0.4882], ["Ga", 0.3333, 0.1667, 0.4882], ["Ga", 0.5, 0.5, 0.4882], ["Ga", 0.6667, 0.8333, 0.4882], ["Ga", 0.5, 0.0, 0.4882], ["Ga", 0.6667, 0.3333, 0.4882], ["Ga", 0.8333, 0.6667, 0.4882], ["Ga", 0.8333, 0.1667, 0.4882], ["N", 0.1667, 0.6667, 0.4745], ["N", 0.3333, 1.0, 0.4745], ["N", 0.1667, 0.1667, 0.4745], ["N", 0.3333, 0.5, 0.4745], ["N", 0.5, 0.8333, 0.4745], ["N", 0.5, 0.3333, 0.4745], ["N", 0.6667, 0.6667, 0.4745], ["N", 0.8333, 1.0, 0.4745], ["N", 0.6667, 0.1667, 0.4745], ["N", 0.8333, 0.5, 0.4745], ["N", 0.0, 0.8333, 0.4745], ["N", 1.0, 0.3333, 0.4745], ["Ga", 0.1667, 0.6667, 0.4328], ["Ga", 0.3333, 1.0, 0.4328], ["Ga", 0.1667, 0.1667, 0.4328], ["Ga", 0.3333, 0.5, 0.4328], ["Ga", 0.5, 0.8333, 0.4328], ["Ga", 0.5, 0.3333, 0.4328], ["Ga", 0.6667, 0.6667, 0.4328], ["Ga", 0.8333, 1.0, 0.4328], ["Ga", 0.6667, 0.1667, 0.4328], ["Ga", 0.8333, 0.5, 0.4328], ["Ga", 0.0, 0.8333, 0.4328], ["Ga", 1.0, 0.3333, 0.4328], ["N", 0.0, 0.5, 0.4191], ["N", 0.1667, 0.8333, 0.4191], ["N", 0.0, 0.0, 0.4191], ["N", 0.1667, 0.3333, 0.4191], ["N", 0.3333, 0.6667, 0.4191], ["N", 0.3333, 0.1667, 0.4191], ["N", 0.5, 0.5, 0.4191], ["N", 0.6667, 0.8333, 0.4191], ["N", 0.5, 0.0, 0.4191], ["N", 0.6667, 0.3333, 0.4191], ["N", 0.8333, 0.6667, 0.4191], ["N", 0.8333, 0.1667, 0.4191], ["Ga", 0.0, 0.5, 0.3773], ["Ga", 0.1667, 0.8333, 0.3773], ["Ga", 0.0, 0.0, 0.3773], ["Ga", 0.1667, 0.3333, 0.3773], ["Ga", 0.3333, 0.6667, 0.3773], ["Ga", 0.3333, 0.1667, 0.3773], ["Ga", 0.5, 0.5, 0.3773], ["Ga", 0.6667, 0.8333, 0.3773], ["Ga", 0.5, 0.0, 0.3773], ["Ga", 0.6667, 0.3333, 0.3773], ["Ga", 0.8333, 0.6667, 0.3773], ["Ga", 0.8333, 0.1667, 0.3773], ["N", 0.1667, 0.6667, 0.3636], ["N", 0.3333, 1.0, 0.3636], ["N", 0.1667, 0.1667, 0.3636], ["N", 0.3333, 0.5, 0.3636], ["N", 0.5, 0.8333, 0.3636], ["N", 0.5, 0.3333, 0.3636], ["N", 0.6667, 0.6667, 0.3636], ["N", 0.8333, 1.0, 0.3636], ["N", 0.6667, 0.1667, 0.3636], ["N", 0.8333, 0.5, 0.3636], ["N", 0.0, 0.8333, 0.3636], ["N", 1.0, 0.3333, 0.3636], ["H", 0.3333, 1.0, 0.3418], ["H", 0.1667, 0.1667, 0.3418], ["H", 0.3333, 0.5, 0.3418], ["H", 0.5, 0.8333, 0.3418], ["H", 0.6667, 0.6667, 0.3418], ["H", 0.6667, 0.1667, 0.3418], ["H", 0.8333, 0.5, 0.3418], ["H", 0.0, 0.8333, 0.3418], ["H", 1.0, 0.3333, 0.3418], ["Ga", 0.0027, 0.4964, 0.9999], ["Ga", 0.1675, 0.8347, 0.9998], ["Ga", 0.9971, 0.9988, 0.0011], ["Ga", 0.1673, 0.3336, 0.9987], ["Ga", 0.3356, 0.6652, 0.0064], ["Ga", 0.338, 0.1695, 0.0013], ["Ga", 0.5026, 0.4986, 0.9969], ["Ga", 0.6696, 0.832, 0.9985], ["Ga", 0.5021, 0.0017, 0.0004], ["Ga", 0.6692, 0.3336, 0.0002], ["Ga", 0.8333, 0.6672, 1.0], ["Ga", 0.8359, 0.1676, 0.9986], ["N", 0.1681, 0.6671, 0.0132], ["N", 0.3346, 1.0, 0.014], ["N", 0.1677, 0.1673, 0.0133], ["N", 0.3356, 0.4982, 0.0134], ["N", 0.5032, 0.8328, 0.0133], ["N", 0.5034, 0.3348, 0.0139], ["N", 0.6665, 0.6661, 0.0134], ["N", 0.8314, 0.9999, 0.0134], ["N", 0.671, 0.1682, 0.014], ["N", 0.8377, 0.5014, 0.0134], ["N", 0.9999, 0.8326, 0.014], ["N", 0.0012, 0.3318, 0.0139], ["Ga", 0.1651, 0.6667, 0.0558], ["Ga", 0.3336, 0.0003, 0.0554], ["Ga", 0.1667, 0.1669, 0.0551], ["Ga", 0.3339, 0.4976, 0.0556], ["Ga", 0.5025, 0.835, 0.0558], ["Ga", 0.5009, 0.3341, 0.0552], ["Ga", 0.6664, 0.6664, 0.0548], ["Ga", 0.8328, 0.0003, 0.0551], ["Ga", 0.6682, 0.1677, 0.0552], ["Ga", 0.8335, 0.5002, 0.0551], ["Ga", 0.9993, 0.833, 0.0554], ["Ga", 0.9997, 0.3325, 0.0552], ["N", 0.0, 0.5, 0.0691], ["N", 0.1667, 0.8333, 0.0691], ["N", 0.0, 0.0, 0.0691], ["N", 0.1667, 0.3333, 0.0691], ["N", 0.3333, 0.6667, 0.0691], ["N", 0.3333, 0.1667, 0.0691], ["N", 0.5, 0.5, 0.0691], ["N", 0.6667, 0.8333, 0.0691], ["N", 0.5, 0.0, 0.0691], ["N", 0.6667, 0.3333, 0.0691], ["N", 0.8333, 0.6667, 0.0691], ["N", 0.8333, 0.1667, 0.0691], ["Ga", 0.0, 0.5, 0.1109], ["Ga", 0.1667, 0.8333, 0.1109], ["Ga", 0.0, 0.0, 0.1109], ["Ga", 0.1667, 0.3333, 0.1109], ["Ga", 0.3333, 0.6667, 0.1109], ["Ga", 0.3333, 0.1667, 0.1109], ["Ga", 0.5, 0.5, 0.1109], ["Ga", 0.6667, 0.8333, 0.1109], ["Ga", 0.5, 0.0, 0.1109], ["Ga", 0.6667, 0.3333, 0.1109], ["Ga", 0.8333, 0.6667, 0.1109], ["Ga", 0.8333, 0.1667, 0.1109], ["N", 0.1667, 0.6667, 0.1246], ["N", 0.3333, 1.0, 0.1246], ["N", 0.1667, 0.1667, 0.1246], ["N", 0.3333, 0.5, 0.1246], ["N", 0.5, 0.8333, 0.1246], ["N", 0.5, 0.3333, 0.1246], ["N", 0.6667, 0.6667, 0.1246], ["N", 0.8333, 1.0, 0.1246], ["N", 0.6667, 0.1667, 0.1246], ["N", 0.8333, 0.5, 0.1246], ["N", 0.0, 0.8333, 0.1246], ["N", 1.0, 0.3333, 0.1246], ["Ga", 0.1667, 0.6667, 0.1664], ["Ga", 0.3333, 1.0, 0.1664], ["Ga", 0.1667, 0.1667, 0.1664], ["Ga", 0.3333, 0.5, 0.1664], ["Ga", 0.5, 0.8333, 0.1664], ["Ga", 0.5, 0.3333, 0.1664], ["Ga", 0.6667, 0.6667, 0.1664], ["Ga", 0.8333, 1.0, 0.1664], ["Ga", 0.6667, 0.1667, 0.1664], ["Ga", 0.8333, 0.5, 0.1664], ["Ga", 0.0, 0.8333, 0.1664], ["Ga", 1.0, 0.3333, 0.1664], ["N", 0.0, 0.5, 0.18], ["N", 0.1667, 0.8333, 0.18], ["N", 0.0, 0.0, 0.18], ["N", 0.1667, 0.3333, 0.18], ["N", 0.3333, 0.6667, 0.18], ["N", 0.3333, 0.1667, 0.18], ["N", 0.5, 0.5, 0.18], ["N", 0.6667, 0.8333, 0.18], ["N", 0.5, 0.0, 0.18], ["N", 0.6667, 0.3333, 0.18], ["N", 0.8333, 0.6667, 0.18], ["N", 0.8333, 0.1667, 0.18], ["Ga", 0.0, 0.5, 0.2218], ["Ga", 0.1667, 0.8333, 0.2218], ["Ga", 0.0, 0.0, 0.2218], ["Ga", 0.1667, 0.3333, 0.2218], ["Ga", 0.3333, 0.6667, 0.2218], ["Ga", 0.3333, 0.1667, 0.2218], ["Ga", 0.5, 0.5, 0.2218], ["Ga", 0.6667, 0.8333, 0.2218], ["Ga", 0.5, 0.0, 0.2218], ["Ga", 0.6667, 0.3333, 0.2218], ["Ga", 0.8333, 0.6667, 0.2218], ["Ga", 0.8333, 0.1667, 0.2218], ["N", 0.1667, 0.6667, 0.2355], ["N", 0.3333, 1.0, 0.2355], ["N", 0.1667, 0.1667, 0.2355], ["N", 0.3333, 0.5, 0.2355], ["N", 0.5, 0.8333, 0.2355], ["N", 0.5, 0.3333, 0.2355], ["N", 0.6667, 0.6667, 0.2355], ["N", 0.8333, 1.0, 0.2355], ["N", 0.6667, 0.1667, 0.2355], ["N", 0.8333, 0.5, 0.2355], ["N", 0.0, 0.8333, 0.2355], ["N", 1.0, 0.3333, 0.2355], ["H", 0.3333, 1.0, 0.2573], ["H", 0.1667, 0.1667, 0.2573], ["H", 0.3333, 0.5, 0.2573], ["H", 0.5, 0.8333, 0.2573], ["H", 0.6667, 0.6667, 0.2573], ["H", 0.6667, 0.1667, 0.2573], ["H", 0.8333, 0.5, 0.2573], ["H", 0.0, 0.8333, 0.2573], ["H", 1.0, 0.3333, 0.2573], ["O", 0.958, 0.1, 0.6817], ["O", 0.6857, 0.4562, 0.6915], ["N", 0.5106, 0.5456, 0.8424], ["Zr", 0.5888, 0.3091, 0.7269], ["N", 0.9579, 0.1847, 0.8529], ["Zr", 0.3368, 0.5069, 0.8136], ["O", 0.3351, 0.1712, 0.9612], ["N", 0.0336, 0.9801, 0.8518], ["Zr", 0.6525, 0.1498, 0.9362], ["O", 0.9283, 0.8116, 0.8034], ["O", 0.1617, 0.8485, 0.9611], ["O", 0.8865, 0.4144, 0.8507], ["Zr", 0.6557, 0.6536, 0.9344], ["O", 0.8381, 0.3411, 0.9146], ["Zr", 0.8383, 0.8631, 0.6645], ["O", 0.8109, 0.1564, 0.6366], ["Zr", 0.1161, 0.161, 0.8779], ["O", 0.5862, 0.3287, 0.8611], ["Zr", 0.3543, 0.486, 0.8784], ["O", 0.4997, 0.5414, 0.6912], ["Zr", 0.4955, 0.3645, 0.6651], ["N", 0.8176, 0.6582, 0.8559], ["O", 0.4174, 0.1752, 0.7518], ["O", 0.3287, 0.659, 0.6888], ["O", 0.0061, 0.1509, 0.9153], ["N", 0.5076, 0.4938, 0.9576], ["O", 0.4292, 0.6365, 0.7362], ["Zr", 0.8352, 0.5375, 0.6625], ["O", 0.2064, 0.3289, 0.7457], ["O", 0.5234, 0.0089, 0.9627], ["O", 0.1415, 0.9953, 0.9027], ["O", 0.4713, 0.2048, 0.6911], ["O", 0.3216, 0.6381, 0.6358], ["Zr", 0.6743, 0.7196, 0.8629], ["Zr", 0.3161, 0.7785, 0.8306], ["Zr", 0.4349, 0.2956, 0.8317], ["O", 0.0038, 0.4896, 0.9602], ["O", 0.8449, 0.7816, 0.704], ["O", 0.241, 0.8001, 0.726], ["Zr", 0.9997, 0.8105, 0.8803], ["O", 0.1196, 0.291, 0.6388], ["Zr", 0.4898, 0.6724, 0.6604], ["O", 0.5334, 0.6368, 0.8985], ["O", 0.9503, 0.6265, 0.903], ["O", 0.7799, 0.1996, 0.6894], ["Zr", 0.6423, 0.6709, 0.7239], ["Zr", 0.2857, 0.4551, 0.712], ["N", 0.2132, 0.8249, 0.6422], ["Zr", 0.9185, 0.0328, 0.8242], ["Zr", 0.4462, 0.825, 0.7213], ["Zr", 0.6525, 0.0182, 0.6671], ["O", 0.136, 0.4056, 0.8933], ["N", 0.0785, 0.0722, 0.7934], ["Zr", 0.353, 0.0168, 0.6639], ["Ba", 0.7341, 0.5546, 0.7938], ["N", 0.8186, 0.825, 0.9036], ["N", 0.6237, 0.8386, 0.6958], ["Zr", 0.0261, 0.3333, 0.9315], ["Zr", 0.8583, 0.5117, 0.9385], ["O", 0.1829, 0.7778, 0.8022], ["Zr", 0.0736, 0.8254, 0.7171], ["Zr", 0.9297, 0.8995, 0.767], ["O", 0.696, 0.0297, 0.9096], ["Zr", 0.1363, 0.9302, 0.819], ["Zr", 0.1722, 0.6521, 0.6631], ["Zr", 0.5055, 0.116, 0.7851], ["N", 0.2755, 0.5937, 0.8512], ["O", 0.0978, 0.0035, 0.7401], ["O", 0.5386, 0.9453, 0.7581], ["O", 0.4737, 0.9688, 0.6908], ["O", 0.8167, 0.0133, 0.7831], ["O", 0.6069, 0.2862, 0.8063], ["N", 0.6645, 0.8474, 0.641], ["O", 0.4906, 0.5118, 0.6368], ["O", 0.9989, 0.9869, 0.6367], ["Ba", 0.8791, 0.183, 0.739], ["O", 0.6784, 0.3341, 0.9606], ["O", 0.7054, 0.8752, 0.8334], ["O", 0.6991, 0.7645, 0.7631], ["O", 0.9932, 0.9953, 0.9615], ["O", 0.1584, 0.3512, 0.9605], ["O", 0.5193, 0.1788, 0.9136], ["O", 0.1673, 0.9841, 0.6842], ["O", 0.6082, 0.4876, 0.7427], ["O", 0.6743, 0.4867, 0.9142], ["O", 0.3877, 0.3683, 0.7936], ["O", 0.5144, 0.9671, 0.8167], ["Zr", 0.2479, 0.1905, 0.7688], ["O", 0.092, 0.4135, 0.6973], ["Zr", 0.0588, 0.4011, 0.8489], ["Zr", 0.7752, 0.4775, 0.8744], ["N", 0.3384, 0.1763, 0.6407], ["O", 0.6634, 0.3747, 0.6387], ["O", 0.1202, 0.4229, 0.8074], ["O", 0.3269, 0.3123, 0.9057], ["N", 0.3967, 0.6988, 0.7976], ["Zr", 0.1628, 0.0072, 0.9439], ["Ba", 0.1314, 0.6019, 0.7659], ["Ba", 0.6775, 0.135, 0.86], ["O", 0.9596, 0.7287, 0.7514], ["O", 0.2902, 0.3096, 0.6864], ["O", 0.6957, 0.2557, 0.7516], ["O", 0.8233, 0.6523, 0.9605], ["N", 0.8274, 0.6916, 0.6425], ["N", 0.2657, 0.3093, 0.8504], ["Zr", 0.4742, 0.3218, 0.9307], ["O", 0.5152, 0.0246, 0.6378], ["N", 0.3341, 0.0992, 0.8083], ["Zr", 0.961, 0.2802, 0.6655], ["O", 0.9895, 0.4845, 0.6419], ["Zr", 0.5971, 0.8605, 0.7911], ["Zr", 0.1517, 0.1414, 0.6636], ["Zr", 0.8277, 0.9792, 0.9289], ["O", 0.6875, 0.827, 0.959], ["O", 0.0132, 0.6497, 0.6881], ["O", 0.8444, 0.1695, 0.9586], ["O", 0.1744, 0.8322, 0.8554]]}, "definitions": "The barrier for holes is the channel's valence edge less the insulator's, and that for electrons is the insulator's conduction edge less the channel's. By our own rule, the glass's valence edge passes over one filled level for every 20 anions, which in oxides usually puts it 0.2 to 0.7 eV under the highest, and with nitrogen can put it further. Its conduction edge passes over up to as many empty levels that are spread over fewer than ten atoms.", "run_times": ["r²SCAN and HSE06 on the channel's crystal (4 atoms): 11 s on 16 vCPUs (Intel Xeon).", "melt, quench and vibrations of the glass with PET-MAD, 6 runs (101 atoms): 837 to 1,061 s each on 4 vCPUs (Intel Xeon).", "r²SCAN relaxation of the glass in the DFT code, 6 runs (101 atoms): 214 to 710 s each on 16 vCPUs (Intel Xeon).", "levels of the glass in the DFT code, once with HSE06 and twice with dielectric-dependent PBE0, 6 runs (101 atoms): 365 to 1,141 s each on 16 vCPUs (Intel Xeon).", "melt and quench of the insulator on the channel with PET-MAD, 10 runs (285 atoms): 1,297 to 2,014 s each on 16 vCPUs (AMD EPYC).", "r²SCAN relaxation of the stack in the DFT code, 10 runs (375 atoms): 410 to 1,495 s each on 16 vCPUs (Intel Xeon)."]}